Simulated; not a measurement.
{"formula": "MgBeS2", "space_group": "I-42d", "property": "point defect", "of": {"defect": "Al on Mg's site"}, "method": {"name": "r²SCAN supercell at one k-point, searched from several starting structures in PBEsol, corrected for its size, and set against HSE06's band edges", "program": "VASP 6.6.1, with our DFT code for the band edges and the permittivity, and pydefect 0.10.1 for the correction", "known_error": "Twenty donors' levels were 0.15 eV from measured ones on average, but the seven deeper than 0.1 eV were 0.4 off and the worst 1.4; formation energies were 0.5 eV off for Schottky and Frenkel pairs, nearly all in halides, and a like calculation of neutral oxygen vacancies was 0.8 eV off."}, "notes": ["Charges from +1 to −1 were calculated, in a supercell of 48 atoms whose images lie 9.9 Å apart. There, at one mean-value k-point, away from Γ, VASP relaxed ten defect structures with PBEsol, and then, with r²SCAN, the best at each charge that the defect held. A relaxation stops, often at its first step in the second functional, once it is predicted to gain under 4 meV more in the first or 8 meV in the second, and that gain is counted. One that runs out of steps may have up to 50 meV left. The size correction (after Kumagai and Oba) uses a static permittivity of 7.1 to 7.4 by axis.", "The remaining notes are on the crystal's structure and ground state.", "The gap in r²SCAN is typically 20 to 30% too narrow, by our tests."], "caution": "Some of these results are doubtful; see the notes after them.", "values": {"host_band_gap_eV": 4.18, "stable_charges": [1, 0], "further_charges_may_be_stable": true, "transition_levels": [{"charges": "+1/0", "above_valence_band_eV": null, "below_conduction_band_eV": null}], "formation_energy_with_fermi_level_at_valence_band_top_eV": {"+1": -2.57, "0": null, "-1": 5.88}, "formation_energy_with_fermi_level_in_mid_gap_eV": -0.48, "growth_for_these_energies": {"favours_the_defect": "most", "chemical_potentials_from_elements_at_0_K_eV": {"Al": 0.0, "Mg": -1.2}, "in_equilibrium_with": ["the phases into which the crystal would decompose, in its place", "elemental Al", "solid MgS from the Materials Project", "solid MgAl₂S₄ from the Materials Project"]}, "unpaired_electrons": {"+1": 0, "0": 1}}, "structure": {"cell": {"a": 5.361, "c": 10.105}, "sites": [["Mg", "4a", 0, 0, 0], ["Be", "4b", 0, 0, 0.5], ["S", "8d", 0.2986, 0.25, 0.125]], "relaxed_in": "r²SCAN", "starting_structure": "a calculated one from the Alexandria database"}, "ground_state": {"method": "r²SCAN", "program": "our DFT code", "energy_above_hull_meV_per_atom": 63, "magnetic_order": "none"}, "notes_on_the_results": {"notes": ["Aligned by the mean electrostatic potential, HSE06's valence-band top lies 0.44 eV below r²SCAN's, and its conduction-band bottom 0.08 eV above r²SCAN's, whose gap is 3.66 eV with the supercell's settings. Unless it is said below, a deep level stays put while those edges move, so its depth changes by that edge's shift.", "It isn't known whether the defect can turn negative.", "At a charge of +1, it has 4 S at 2.30 Å, where Mg had 4 S at 2.44 Å. At a charge of 0 the defect has the localised electron. 31% of its orbital is on one Al, with 41% in all on three S nearby. The Al's 4 bonds to S, of 2.30 Å, lengthen by between 0.06 and 0.15 Å. The Al moves 0.32 Å relative to those neighbours.", "At a charge of −1 it or the atoms near it can rearrange, but the best such structure that was found misses being stable by 0.51 eV where it comes nearest: it has 4 S at 2.41 to 2.68 Å and 1 Mg at 2.80 Å, where Mg had 4 S at 2.44 Å, and lies 0.6 Å off the site.", "These energies put the crystal 63 meV per atom above its competing phases of other formulas, so it is taken as level with them, which narrows the chemical potentials' range or fixes them.", "The following capture's numbers are only for information, and aren't settled, since the energy of one of its two charges isn't. At a charge of 0 the defect can capture a hole from the valence-band top, which frees 3.76 eV. The atoms then move, by 3.3 amu^½ Å in mass-weighted distance, and give 1.11 eV to phonons, so the emission peaks at 2.65 eV. Of that relaxation, 0.18 eV is the correction for the cell's size, mostly for the ions' polarisation beyond it. The motion and its forces are only those within the cell. By the forces that set off that motion, the phonons' mean energy is 39 meV, and so the Huang–Rhys factor is 29. That makes the band 0.49 eV wide at half its height in the cold, and 0.61 eV at 300 K. The two states' parabolas cross 1.6 eV up, which is the classical barrier to capture without light. Any error in HSE06's gap passes into these energies.", "At a charge of 0 the electron is loosely trapped. In our tests such ones came out up to 1.1 eV deeper than in HSE06, so that charge's energy and levels aren't settled.", "These numbers aren't settled, and are only for information. With the Fermi level at the valence-band top, the formation energy came out at 1.19 eV at a charge of 0. A localised carrier's energy is from an orbital of the distorted cell without it, and moves with its band edge from r²SCAN to HSE06. Counted from the valence-band top, the runs put the level (+1/0) at 3.76 eV.", "With the Fermi level less than 2.57 eV above the valence-band top its energy is below zero, so it would form until it had pushed the Fermi level back. No growth is in equilibrium with so unstable a crystal. Its own atoms' chemical potentials are on average 0.06 eV higher than those that are used, and one element's may be many times that, which would shift the formation energies, but not the levels.", "Only the nearest neighbours are listed, so longer bonds may be left out. HSE06 often makes so wide a gap too narrow, by a few tenths of an eV or, in the widest, by over 2 eV, so levels may lie further from one edge or both than is given, and one just inside the true gap may be missed. The edges' error also passes into the formation energies of charged states, and of those with a shallow or localised carrier."]}, "run_times": {"this_property": ["Our DFT code, r²SCAN single point (8 atoms, 75 k-points): 3 s on 4 vCPUs (Intel Xeon 6975P-C).", "Our DFT code, HSE06 single point (8 atoms, 32 k-points): 5 s on 16 vCPUs (AMD EPYC).", "Our DFT code, r²SCAN single point with band energies (8 atoms, 147 k-points, bands at 4 k-points): 3 s on 4 vCPUs (Intel Xeon 6975P-C).", "Our DFT code, r²SCAN DFPT Γ-point phonons, permittivity and Born charges with their ground state (8 atoms, 75 k-points, further k-points of its own for the field's response): 24 s on 4 vCPUs (AMD EPYC).", "pydefect, finite-size charge corrections, 15 runs: 2 to 3 s each on 4 vCPUs, summing to 32 s.", "Its runs, timed or not, include those on the perfect crystal, and any on an element, but not those behind its hull of competing phases."]}}